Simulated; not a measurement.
{"material": "amorphous SiO₂/largely crystalline HfO₂ with an oxide layer of Ti, at 3.6×10¹⁴ cations/cm²", "family": "thinner and thicker dipole layers between amorphous silica and largely crystalline hafnia", "design": {"dopant": "Ti", "codopant": null, "share": 50, "cations": 4}, "added_cations_1e14_per_cm2": {"Ti": 3.63}, "method": "Learned potentials made this structure. NEP89 quenched the two films, and PET-MAD relaxed them, and then, with every mass set to 25 u, melted the middle of the stack at 5000 K, held it at 3200 K for 4.5 ps, cooled it to 1400 K in 9 ps and then to 100 K, and relaxed it. r²SCAN at 500 eV (PAW, Γ point, dipole correction) then relaxed it for up to 12 steps, towards 0.12 eV/Å. Atoms tagged 0 stayed where the potentials put them, and those tagged 2 moved as one body. The undoped stacks' and crystalline oxides' values were calculated beforehand in the DFT code, with the same PAW files. A threshold shift is the vacuum step of a blank, which is the same stack with a layer of HfO₂, less this stack's. The blank's layer has as many cations as this one. What HSE06 adds to the blank is taken from a blank with eight. No cell was tested for whether bonds still join the silica to the hafnia.", "check_against_measurements": "At this dose the method failed its check. With La, Al and Y, mean shifts from the blank were 0.165 V off, where predicting no shift gives 0.166, though the three came out in the measured order. From the stack with no layer, which wasn't the check's zero, they were 0.05 V off. The measured values were interpolated or scaled from other doses, and the other elements and quantities are unchecked at this one. Measured with Ti alone, in other stacks: about +0.25 V for 1 nm of its oxide (Maeng et al., Applied Physics Letters 96, 082905, 2010).", "limits": "There is no silicon channel, gate metal or fixed charge, and the layer was put at the interface by hand. The potentials have no explicit long-range electrostatics. PET-MAD's energies favour large dipoles more than r²SCAN's do, so it probably exaggerates differences between layers. The slab's free faces can set its gap. The melt's height is fixed by an assumed volume for each oxide, which the added thickness mostly repeats.", "note": "This is one small glass. Its step scatters from glass to glass by 0.6 to 1.2 V, depending on the layer, so only the mean of many is a prediction. A state's shares are as the DFT code divides it among the atoms, and another division would give other shares.", "zero_of_the_shifts": "The blank only adds HfO₂ to HfO₂, which should shift nothing, yet its vacuum step lies 0.21 ± 0.05 V from that of the stack with no layer, for an unknown cause. So the zero of these shifts is unsure by about that much, and those from the blank were mostly more negative than the measured ones. This layer's mean shift is negative from the blank and positive from the stack with no layer, so the calculation doesn't show which way it moves a threshold.", "threshold_shift_of_all_cells_V": {"mean": -0.083, "standard_error": 0.065, "cells": 126, "mean_from_the_stack_with_no_layer": 0.122}, "r2SCAN": {"vacuum_step_hafnia_less_silica_eV": -1.61, "slab_gap_eV": 3.929, "highest_filled_state_shares": {"Si": 0.0, "O": 0.95, "Hf": 0.05, "Ti": 0.0}, "lowest_empty_state_shares": {"Si": 0.02, "O": 0.21, "Hf": 0.01, "Ti": 0.76}, "threshold_shift_V": -0.33, "largest_force_left_eV_per_angstrom": 0.315, "dopants": {"Ti": {"effective_coordination_number": 4.19, "oxygen_bond_angstrom": 1.83, "share_of_its_oxygens_on_Si": 0.6, "share_of_its_oxygens_on_Hf": 0.33}}, "Si_O_Si_bridges": 40, "oxygens_on_one_Si": 16, "O_O_bonds": 0}, "structure_from_the_learned_potentials": {"cell_angstrom": [10.5, 10.5, 28.0], "elements": "Si O O Si O O O O O O O O O O Si O O O O Si O Si O Si O O O Si O O Si O Si Si O O O O O Si O O Si Si Si Si Si O O O O O O Si Si O O O Si Si Si Si O O O O O O Si Si O O O O O Hf O O Hf Hf O O O Hf Hf O Hf O Hf O O Hf O O O O O O O O O O Hf Hf O Hf O Hf Hf Hf O O Hf O O O O O O O O Hf O O O O O O Hf O O Hf O Hf Hf O Hf O Hf Hf Hf O O O O O O O Ti Ti O O Ti O Ti O", "tags": "011000001100101101111111010100100110011011101011111001101100001100000110122221121212221222111222221221211121111121112211121121211222111122212122111111111111", "positions_angstrom": [[5.218, 5.362, 8.182], [1.031, 3.578, 10.617], [8.271, 3.868, 9.491], [4.324, 3.213, 6.293], [1.137, 1.319, 6.109], [6.629, 0.207, 6.312], [0.399, 10.289, 8.263], [4.559, 6.758, 7.623], [5.321, 7.521, 12.908], [4.083, 0.869, 15.024], [2.836, 3.386, 5.652], [2.194, 7.564, 6.839], [0.87, 8.482, 10.23], [7.838, 1.337, 8.429], [1.182, 2.454, 9.45], [10.068, 5.586, 10.418], [4.456, 1.588, 6.422], [8.865, 9.106, 9.659], [7.936, 6.612, 9.576], [3.221, 2.008, 11.302], [5.189, 5.429, 9.781], [4.865, 9.385, 9.433], [4.816, 9.459, 11.059], [5.806, 8.904, 12.266], [0.028, 6.51, 5.691], [1.012, 10.041, 12.297], [10.154, 7.907, 7.844], [0.158, 4.569, 11.547], [5.563, 3.87, 5.417], [4.366, 4.037, 7.716], [1.028, 0.883, 13.132], [4.326, 9.26, 6.471], [7.028, 4.199, 6.119], [8.931, 5.35, 9.264], [8.065, 7.79, 15.124], [3.38, 8.829, 8.835], [7.637, 2.713, 6.327], [6.208, 8.464, 9.165], [0.497, 8.841, 15.08], [1.472, 2.885, 6.388], [3.896, 5.529, 12.124], [1.164, 5.137, 12.702], [7.584, 8.155, 9.987], [0.607, 7.782, 6.521], [4.783, 9.924, 14.953], [0.201, 0.11, 6.642], [0.962, 8.5, 11.841], [4.684, 1.469, 11.764], [2.191, 1.855, 12.586], [7.233, 8.557, 11.551], [6.0, 3.927, 11.729], [1.792, 2.91, 7.979], [9.182, 0.542, 6.331], [4.679, 4.607, 11.082], [8.522, 2.251, 9.57], [9.522, 5.233, 7.74], [5.74, 9.892, 13.585], [2.295, 1.407, 10.071], [10.381, 8.952, 9.076], [7.81, 1.194, 6.827], [5.103, 0.162, 6.864], [3.623, 8.076, 7.41], [10.121, 1.968, 9.4], [7.742, 1.741, 10.896], [5.194, 0.178, 8.471], [0.514, 9.245, 5.807], [6.644, 5.122, 7.414], [0.252, 3.848, 5.915], [9.777, 5.136, 6.153], [0.598, 10.274, 15.986], [0.365, 3.45, 14.841], [8.309, 4.967, 5.431], [6.5, 1.959, 17.958], [5.534, 8.474, 20.758], [5.535, 5.755, 20.574], [2.037, 7.01, 22.155], [2.036, 5.756, 20.574], [3.73, 8.668, 15.029], [9.499, 6.168, 18.481], [5.532, 1.754, 22.147], [7.252, 9.935, 18.663], [3.782, 0.461, 22.512], [1.025, 1.406, 16.99], [7.283, 9.592, 21.044], [0.284, 4.347, 21.061], [2.031, 3.229, 20.765], [2.233, 7.544, 16.137], [7.28, 2.901, 22.581], [9.031, 1.754, 22.149], [9.033, 3.232, 20.768], [8.632, 2.868, 15.686], [2.772, 2.102, 15.805], [5.753, 9.927, 16.357], [7.283, 8.156, 22.577], [2.027, 0.506, 20.56], [9.038, 5.76, 20.58], [9.03, 0.507, 20.561], [2.036, 8.476, 20.757], [0.848, 6.824, 17.878], [0.281, 2.901, 22.583], [5.532, 0.503, 20.559], [5.786, 4.52, 16.721], [3.783, 4.344, 21.054], [2.147, 0.302, 18.475], [0.282, 4.444, 18.921], [5.389, 5.649, 18.261], [3.785, 8.158, 22.576], [2.12, 5.288, 18.398], [7.39, 3.538, 17.211], [10.397, 3.37, 16.87], [6.077, 7.342, 17.585], [3.854, 4.482, 18.998], [5.534, 7.008, 22.156], [3.405, 6.59, 17.459], [1.903, 3.957, 16.875], [3.627, 1.498, 17.646], [7.28, 0.46, 22.516], [3.787, 5.713, 22.528], [7.313, 2.271, 13.556], [3.793, 9.753, 18.94], [3.072, 3.554, 14.534], [3.784, 9.592, 21.04], [7.244, 4.762, 18.896], [1.376, 0.685, 14.759], [7.285, 5.713, 22.534], [8.81, 7.893, 17.961], [9.035, 8.479, 20.766], [0.266, 10.084, 18.988], [9.051, 0.438, 18.406], [5.534, 3.228, 20.762], [0.292, 5.714, 22.537], [2.03, 1.754, 22.148], [9.08, 4.966, 16.981], [5.396, 0.422, 18.23], [7.353, 8.505, 16.821], [9.531, 10.357, 16.507], [0.285, 9.594, 21.042], [0.279, 0.459, 22.517], [9.037, 7.011, 22.162], [9.839, 7.429, 14.41], [7.283, 4.346, 21.059], [1.83, 9.545, 16.896], [3.781, 2.902, 22.577], [0.288, 8.157, 22.576], [10.184, 7.771, 12.521], [3.605, 3.47, 10.709], [10.007, 1.402, 13.186], [2.357, 7.869, 12.327], [3.646, 6.949, 13.162], [1.702, 4.724, 14.404], [9.161, 2.354, 18.145], [0.659, 6.232, 15.295], [6.39, 2.207, 12.027], [9.412, 4.004, 12.456], [9.062, 2.799, 13.826], [3.006, 6.218, 14.724]]}, "structure_after_r2SCAN": {"cell_angstrom": [10.5, 10.5, 28.0], "elements": "Si O O Si O O O O O O O O O O Si O O O O Si O Si O Si O O O Si O O Si O Si Si O O O O O Si O O Si Si Si Si Si O O O O O O Si Si O O O Si Si Si Si O O O O O O Si Si O O O O O Hf O O Hf Hf O O O Hf Hf O Hf O Hf O O Hf O O O O O O O O O O Hf Hf O Hf O Hf Hf Hf O O Hf O O O O O O O O Hf O O O O O O Hf O O Hf O Hf Hf O Hf O Hf Hf Hf O O O O O O O Ti Ti O O Ti O Ti O", "tags": "011000001100101101111111010100100110011011101011111001101100001100000110122221121212221222111222221221211121111121112211121121211222111122212122111111111111", "positions_angstrom": [[5.218, 5.362, 8.182], [0.983, 3.585, 10.576], [8.306, 3.885, 9.522], [4.324, 3.213, 6.293], [1.137, 1.319, 6.109], [6.629, 0.207, 6.312], [0.399, 10.289, 8.263], [4.559, 6.758, 7.623], [5.616, 7.704, 12.943], [4.26, 1.092, 14.683], [2.836, 3.386, 5.652], [2.194, 7.564, 6.839], [0.855, 8.502, 10.249], [7.838, 1.337, 8.429], [1.157, 2.458, 9.429], [10.137, 5.687, 10.322], [4.456, 1.588, 6.422], [8.85, 9.158, 9.536], [7.942, 6.623, 9.537], [3.233, 2.084, 11.251], [5.248, 5.423, 9.774], [4.879, 9.374, 9.407], [4.9, 9.449, 11.032], [6.019, 9.046, 12.181], [0.028, 6.51, 5.691], [0.939, 10.167, 12.248], [10.154, 7.907, 7.844], [0.245, 4.706, 11.462], [5.563, 3.87, 5.417], [4.366, 4.037, 7.716], [1.061, 1.01, 13.09], [4.326, 9.26, 6.471], [7.028, 4.199, 6.119], [8.946, 5.371, 9.248], [8.443, 7.971, 15.103], [3.38, 8.829, 8.835], [7.637, 2.713, 6.327], [6.207, 8.45, 9.1], [0.813, 8.655, 15.044], [1.472, 2.885, 6.388], [4.053, 5.736, 12.082], [1.361, 5.263, 12.492], [7.611, 8.177, 9.877], [0.607, 7.782, 6.521], [5.104, 10.242, 14.772], [0.201, 0.11, 6.642], [1.041, 8.609, 11.85], [4.691, 1.48, 11.578], [2.27, 1.947, 12.576], [7.382, 8.652, 11.429], [6.004, 3.896, 11.733], [1.792, 2.91, 7.979], [9.182, 0.542, 6.331], [4.726, 4.662, 11.1], [8.523, 2.26, 9.567], [9.522, 5.233, 7.74], [6.037, 10.172, 13.369], [2.304, 1.459, 10.054], [10.381, 8.952, 9.076], [7.81, 1.194, 6.827], [5.103, 0.162, 6.864], [3.623, 8.076, 7.41], [10.111, 1.944, 9.384], [7.78, 1.786, 10.942], [5.194, 0.178, 8.471], [0.514, 9.245, 5.807], [6.644, 5.122, 7.414], [0.252, 3.848, 5.915], [9.777, 5.136, 6.153], [0.852, 10.133, 15.739], [1.247, 3.398, 14.775], [8.309, 4.967, 5.431], [6.79, 2.557, 17.61], [6.088, 8.956, 20.531], [6.089, 6.237, 20.346], [2.592, 7.491, 21.928], [2.59, 6.238, 20.346], [4.117, 8.938, 14.914], [9.965, 6.546, 18.269], [6.086, 2.236, 21.92], [7.844, 10.553, 18.342], [4.336, 0.943, 22.284], [1.385, 1.968, 17.109], [7.837, 10.074, 20.816], [0.838, 4.828, 20.834], [2.586, 3.711, 20.538], [2.689, 7.801, 16.011], [7.835, 3.383, 22.354], [9.585, 2.236, 21.922], [9.588, 3.714, 20.541], [9.096, 3.45, 15.323], [3.055, 2.44, 15.515], [6.166, 10.366, 16.086], [7.837, 8.638, 22.35], [2.582, 0.987, 20.333], [9.592, 6.242, 20.352], [9.585, 0.989, 20.333], [2.59, 8.958, 20.53], [1.364, 7.152, 17.581], [0.836, 3.382, 22.355], [6.086, 0.985, 20.332], [6.381, 5.234, 16.452], [4.338, 4.826, 20.826], [2.604, 0.699, 18.215], [0.789, 4.871, 18.694], [5.914, 6.213, 18.058], [4.34, 8.639, 22.349], [2.68, 5.637, 18.211], [7.849, 4.065, 16.948], [10.965, 3.847, 16.627], [6.528, 8.008, 17.608], [4.449, 4.927, 18.789], [6.089, 7.49, 21.929], [3.952, 6.991, 17.307], [2.505, 4.313, 16.754], [4.066, 1.818, 17.26], [7.835, 0.941, 22.289], [4.341, 6.194, 22.301], [7.24, 2.359, 13.605], [4.324, 10.24, 18.722], [3.68, 3.833, 14.295], [4.339, 10.074, 20.812], [7.813, 5.258, 18.665], [1.46, 0.715, 14.671], [7.839, 6.194, 22.306], [9.289, 8.271, 17.822], [9.589, 8.96, 20.538], [0.775, 10.448, 18.791], [9.674, 0.982, 18.174], [6.088, 3.71, 20.535], [0.846, 6.195, 22.31], [2.585, 2.236, 21.921], [9.543, 5.459, 16.694], [5.867, 0.91, 17.92], [7.875, 8.994, 16.693], [9.897, 10.539, 16.325], [0.84, 10.076, 20.814], [0.833, 0.941, 22.29], [9.591, 7.493, 21.935], [10.084, 7.194, 14.419], [7.838, 4.828, 20.832], [2.163, 9.839, 16.701], [4.336, 3.384, 22.35], [0.843, 8.639, 22.348], [10.37, 7.765, 12.592], [3.561, 3.602, 10.788], [10.085, 1.631, 13.116], [2.513, 8.137, 12.294], [3.901, 7.24, 13.034], [2.209, 4.888, 14.092], [9.53, 2.885, 17.804], [1.02, 6.024, 15.147], [6.359, 2.165, 12.033], [9.489, 4.269, 12.438], [8.955, 2.942, 13.601], [3.32, 6.484, 14.573]]}, "run_times": ["melt and quench of 2 cells with the learned potential PET-MAD, 64 runs (156 atoms): 2,020 to 5,730 s each on 4 vCPUs (AMD EPYC, Intel Xeon).", "r²SCAN relaxation, 128 runs (156 atoms): 102 to 724 s each on 16 vCPUs (AMD EPYC, Intel Xeon).", "HSE06 single point, 4 runs (156 atoms): 364 to 575 s each on 16 vCPUs (AMD EPYC)."]}